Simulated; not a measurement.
{"property": "XPS core-level shifts at a defect", "host": "In₀.₅Ga₀.₅As, with In and Ga in alternate (001) planes (the real alloy is mostly random)", "formula": "InGaAs2", "space_group": "P-4m2", "defect": "S on a site of As next to a vacancy of In", "symbol": "S_As–v_In(-2)", "charge": -2, "series": ["Core-level shifts of S in In₀.₅Ga₀.₅As, with In and Ga in alternate (001) planes (the real alloy is mostly random)", "Core-level shifts of the host's atoms around a guest on a site of As next to a vacancy of In in In₀.₅Ga₀.₅As, with In and Ga in alternate (001) planes (the real alloy is mostly random)"], "method": "Every value is calculated by DFT, and not measured, in the plane-wave PAW program VASP 6.6.1. The cell has 216 sites, on a lattice from r²SCAN in our DFT code, with one mean-value k-point, a cutoff of 410 eV, a finer grid for the density than usual and the PAW files As_GW, Ga_GW, In and S_GW. The In that gets a hole has In_d instead, whose d shell is in the valence, both with the hole and without, but not in the relaxation or the table of atoms. The start is the lowest state of this charge in an earlier search of many sites, shapes and spins, in r²SCAN and HSE06. Its relaxation is in the meta-GGA r²SCAN, as a closed shell. That state's bonds, charges and core levels are used to choose at most three atoms, within 5.5 Å of the defect. On that structure, r²SCAN, the screened hybrid HSE06 and the GGA PBEsol give each one's binding energy as the difference of two total energies (ΔSCF), without and with a whole core hole. Its electron leaves the cell, the valence electrons relax, and the atoms and the other core electrons are held. The hole has no spin, and there is no spin–orbit coupling. Such an energy holds a constant of the PAW file, so only its shift is given, from a reference in the same supercell. Our own code aligns each cell with the perfect one by its far atoms' core levels, and takes out the potential of a charged defect's images, as Kumagai and Oba's point charges (Phys. Rev. B 89, 195205) in the crystal's calculated static permittivity. Bader charges are from critic2, with the smooth valence density summed in the whole density's basins, so they can differ from all-electron ones. The warm-ups start from neutral atoms' density, which in a charged cell draws a harmless warning from VASP's mixer (BRMIX).", "definitions": "A positive shift is to a higher binding energy. It's that between two peaks of one sample, with one Fermi level, in the limit of few defects. A defect that moves the Fermi level also moves all the peaks together, which isn't counted. A charged defect's own potential is counted, with no screening by free carriers or by a nearby defect of the other sign. The initial-state part is from the Kohn–Sham core level in the ground state, and the screening part is the rest, which is negative where the electrons screen the hole better than at the reference. The final state is the one that an SCF with a closed shell reached, and there are no satellites, widths or intensities. Few atoms lie beside a dilute defect, so a shift doesn't show that its peak could be seen. A small v is a vacancy.", "lab_check": "This method missed its lab check, whose mark was a mean miss of 25%. On 36 shifts of a host's atom with one or two known bonds changed, r²SCAN's mean miss was 0.63 eV, or 56% of the measured shifts' mean size (59% in HSE06 and 52% in PBEsol). Of the 34 that were measured at 0.3 eV or more, it gave 33 the right sign and 1 almost no shift, but it gave the smaller shift of Si–H in silicon the wrong sign. All are lines of O, C, Si, Ge or As, so no metal's line was checked, and none was measured at a lone defect in a bulk crystal. They are of the same bond at a surface, at an interface or in a film, where its strain, screening and charge differ. Our shift was too large in 13 of the 14 where our defect was charged (mostly O–H), and too small in 15 of the 22 where it was neutral. On 6 shifts between two forms of a guest, mostly in heavily doped or implanted samples, r²SCAN's mean miss was 2.55 eV (89%), with every sign right. Most of that miss is from two shifts in SiO₂ between forms of opposite charge, which it made about 2.5 times too large.", "known_error": "In our tests in r²SCAN, a cell about twice as large moved 35 shifts at 16 charged defects by a mean 0.02 eV (1.5% of their mean size) and at most 0.08, and 12 shifts at 6 neutral ones by a mean 0.04 eV (6%) and at most 0.15, at a deep defect in silicon. A cutoff of 600 eV with harder PAW files for the light elements moved 20 shifts by a mean 0.01 eV (0.7%). Like atoms' core levels in the perfect cells differ by up to 0.04 eV, and mostly by under 0.01, so a shift of under 0.1 eV means little. Searching 61 defects again, with three times the random moves, found a lower state at 7 of their 183 stable charges (4%).", "notes": ["With one k-point, atoms that should be alike beside a deep defect in silicon can differ in their places and shifts, and the most shifted of them is the one given. This host's narrow gap probably gives it the same error.", "In our tests on a few gas molecules, the frozen core of this PAW file for S made S 2p shifts about 6% larger than all-electron ΔSCF's in PySCF.", "This PAW file for As freezes the shallow 3d shell that holds the hole, which can put its shifts off, above all beside O or F. "], "lines": [{"line": "S 2p", "atom": "S1", "which": "the defect's own S", "neighbours_in_r²SCAN": "2 Ga at 2.39 Å and 1 In at 2.58 Å", "Bader_charge_in_r²SCAN_e": -0.83, "against": "the line of S_As(+1) in the same crystal", "shift_eV": {"r²SCAN": -1.06, "HSE06": -1.09, "PBEsol": -1.0}, "agreement_between_methods": "The three methods agree on the sign. They span 0.09 eV, or 9% of their mean size.", "parts_in_r²SCAN_eV": {"initial_state": -1.19, "screening": 0.13}, "alignment_and_images_included_in_r²SCAN_eV": -0.51, "reference_sites_in_r²SCAN": [{"neighbours": "2 Ga at 2.52 Å and 2 In at 2.65 to 2.66 Å", "Bader_charge_e": -0.88}]}, {"line": "In 3d", "atom": "In7", "which": "the In whose bonds the defect changes most, or one of several such, which is on or near a site of its own, 2.6 Å from the nearest part of the defect", "neighbours_in_r²SCAN": "1 S at 2.58 Å and 3 As at 2.63 to 2.64 Å", "Bader_charge_in_r²SCAN_e": 0.81, "against": "the line of In in the perfect crystal", "shift_eV": {"r²SCAN": -0.08, "HSE06": -0.07, "PBEsol": -0.1}, "agreement_between_methods": "The three methods agree that it's within 0.1 eV of zero. They span 0.03 eV.", "parts_in_r²SCAN_eV": {"initial_state": -0.15, "screening": 0.07}, "alignment_and_images_included_in_r²SCAN_eV": -0.35, "reference_sites_in_r²SCAN": [{"neighbours": "4 As at 2.63 Å", "Bader_charge_e": 0.71}]}, {"line": "As 3d", "atom": "As2", "which": "the As whose bonds the defect changes most, or one of several such, which is on or near a site of its own, 2.2 Å from the nearest part of the defect", "neighbours_in_r²SCAN": "2 Ga at 2.45 Å and 1 In at 2.61 Å", "Bader_charge_in_r²SCAN_e": -0.52, "against": "the line of As in the perfect crystal", "shift_eV": {"r²SCAN": -0.92, "HSE06": -0.96, "PBEsol": -0.84}, "agreement_between_methods": "The three methods agree on the sign. They span 0.12 eV, or 13% of their mean size.", "parts_in_r²SCAN_eV": {"initial_state": -0.91, "screening": -0.01}, "alignment_and_images_included_in_r²SCAN_eV": -0.35, "reference_sites_in_r²SCAN": [{"neighbours": "2 Ga at 2.48 Å and 2 In at 2.63 Å", "Bader_charge_e": -0.69}]}], "structure_in_r²SCAN": {"shape": "One S lies on a 4-fold site of As, with 2 Ga at 2.39 Å and 1 In at 2.58 Å. A 4-fold site of In is empty, 2.65 Å from the S.", "largest_force_eV_per_Å": 0.03, "triplet_above_the_closed_shell_at_this_structure_and_k_point_eV": 1.12, "references": {"S_As(+1)": "One S lies on a 4-fold site of As, with 2 Ga at 2.52 Å and 2 In at 2.65 to 2.66 Å."}, "primitive_cell_Å": ["4.1530 0.0000 0.0000", "0.0000 4.1530 0.0000", "0.0000 0.0000 5.9224"], "supercell_matrix": [[3, -3, 0], [3, 3, 0], [0, 0, 3]], "nearest_image_Å": 17.6}, "run_times": ["r²SCAN relaxation in VASP, with core levels and a triplet's single point, 2 runs (215 to 216 atoms): 1,845 to 1,970 s each on 16 vCPUs (AMD EPYC, Intel Xeon).", "r²SCAN relaxation of the perfect cell in VASP, with core levels (216 atoms): 1,506 s on 16 vCPUs (AMD EPYC).", "r²SCAN single point in VASP, and its Bader charges in critic2, 3 runs (215 to 216 atoms): 931 to 1,567 s each on 16 vCPUs (AMD EPYC, Intel Xeon).", "r²SCAN single points without a core hole and with each, in VASP, from a semilocal warm-up, 5 runs (215 to 216 atoms): 1,099 to 3,364 s each on 16 vCPUs (AMD EPYC).", "HSE06 single point without a core hole, in VASP, from a semilocal warm-up, 5 runs (215 to 216 atoms): 1,999 to 3,449 s each on 16 vCPUs (AMD EPYC, Intel Xeon).", "HSE06 single point with a core hole, in VASP, from a semilocal warm-up, 6 runs (215 to 216 atoms): 2,270 to 3,336 s each on 16 vCPUs (AMD EPYC, Intel Xeon).", "PBEsol single points without a core hole and with each, in VASP, from a semilocal warm-up, 5 runs (215 to 216 atoms): 693 to 1,661 s each on 16 vCPUs (AMD EPYC, Intel Xeon).", "PBEsol single point without a core hole, in VASP, from a semilocal warm-up (216 atoms): 262 s on 16 vCPUs (AMD EPYC)."]}